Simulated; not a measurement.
{"formula": "NaTiNbSe4", "space_group": "Cm", "property": "Bader charges", "method": {"name": "r²SCAN, with Bader's analysis of the density", "program": "our DFT code", "known_error": "In our tests on over 100 crystals, our DFT code's and VASP's mean charges of an element differed by 0.01 e in the median, and by about 0.3 e at most, in perchlorates, where our DFT code's match a calculation with all the electrons."}, "notes": ["Sites are numbered by element in the order of the structure's list, and are given only where an element's atoms differ by 0.05 e or more.", "A Bader charge is not an oxidation state: in a salt it's usually smaller, and in an alloy it also counts how the atoms share the space.", "Our own script averages the atoms' charges, and gives any maximum of the density on a bond between two like atoms of a non-metal or metalloid to those atoms.", "Electrons between the atoms, as in an electride, count as an atom's unless the density has a maximum there.", "The remaining notes are on the crystal's structure and ground state.", "Without a U, r²SCAN can turn an insulating sulfide or selenide with moments into a metal, as r²SCAN did GaV₄S₈ in our tests, though most such metals had no gap in HSE06 either.", "r²SCAN can give a metal moments that are too large, or that the real one lacks, and can choose the wrong order."], "caution": "The crystal's structure or ground state is in some doubt; see the notes after the results.", "structure": {"cell": {"a": 15.444, "b": 3.64, "c": 6.289, "beta": 110.96}, "sites": [["Na", "2a", 0, 0, 0], ["Ti", "2a", 0.2514, 0, 0.2865], ["Nb", "2a", 0.7488, 0, 0.73], ["Se", "2a", 0.1347, 0, 0.4927], ["Se", "2a", 0.3518, 0, 0.0183], ["Se", "2a", 0.6507, 0, 0.0099], ["Se", "2a", 0.863, 0, 0.5154]], "relaxed_in": "r²SCAN", "starting_structure": "a calculated one, made by putting other elements into a structure from the Materials Project or the Crystallography Open Database and relaxing it with the learned potential PET-OMat"}, "values": {"mean_charges_e": {"Na": 0.86, "Ti": 1.64, "Nb": 1.61, "Se": -1.03}, "charges_of_unlike_sites_e": {"Se1": -0.98, "Se2": -1.05, "Se3": -1.09, "Se4": -1.0}, "mean_basin_volumes_Å3": {"Na": 9.8, "Ti": 10.1, "Nb": 14.0, "Se": 32.6}}, "ground_state": {"method": "r²SCAN", "program": "our DFT code", "energy_above_hull_meV_per_atom": 59, "magnetic_order": "antiferromagnetic", "kind_of_order_is_decided_in_this_method": false}, "notes_on_the_results": {"notes": ["The remaining notes are on the crystal's structure and ground state.", "The crystal's relaxation moved far from the starting structure.", "The magnetic order is undecided, since the lowest states are too close to rank with confidence."]}, "run_times": {"this_property": ["Our DFT code, r²SCAN single point with Bader charges (14 atoms, 320 k-points, spin-polarised): 2.3 min on 16 vCPUs (Intel Xeon)."]}}